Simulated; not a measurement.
{"formula": "CoP2O7", "space_group": "P2_1", "property": "altermagnetism and spin splitting", "method": {"name": "r²SCAN+U (U = 2.3 eV on Co)", "program": "dft", "known_error": "Its classing of a given order agreed with a second analysis for all 137 antiferromagnets in our tests, so it is as sure as the calculated order and structure."}, "notes": ["These values belong to the calculated collinear order, which may well not be the real one, and another order would have others.", "The remaining notes are on the crystal's structure and ground state.", "In our tests on oxides, the gap in r²SCAN with a U missed measured ones by 0.5 eV on average, and was about as often too wide as too narrow.", "r²SCAN+U can choose the wrong magnetic order, or give one to a crystal that really has none."], "structure": {"cell": {"a": 4.627, "b": 7.653, "c": 6.765, "beta": 106.16}, "sites": [["Co", "2a", 0.222, 0, 0.2274], ["P", "2a", 0.2237, 0.7332, 0.6017], ["P", "2a", 0.389, 0.3194, 1.0058], ["O", "2a", -0.0541, 0.6902, 0.6729], ["O", "2a", 0.1464, 0.458, 0.9602], ["O", "2a", 0.1145, 0.8352, 0.4049], ["O", "2a", 0.2838, 0.1322, 0.0094], ["O", "2a", 0.4202, 0.8669, 0.7663], ["O", "2a", 0.4148, 0.5707, 0.5906], ["O", "2a", 0.405, 0.8163, 0.1375]], "relaxed_in": "r²SCAN+U (U = 2.3 eV on Co)", "starting_structure": "a calculated one from the Alexandria database"}, "values": {"is_altermagnet": false, "largest_spin_moment_within_a_sphere_μB": 0.94, "best_other_order_less_best_altermagnet_meV_per_magnetic_atom": -0.6}, "ground_state": {"method": "r²SCAN+U", "program": "dft", "energy_above_hull_meV_per_atom": 127, "magnetic_order": "antiferromagnetic", "kind_of_order_is_decided_in_this_method": false}, "notes_on_the_results": {"notes": ["In the calculated order, spins are parallel out to 4.63 Å, and opposed in all of the Co–Co pairs at 4.98 Å and in none at 5.44 Å. The real crystal's pattern can be another.", "It isn't an altermagnet, since a translation takes one spin's atoms to the other's, which makes the two spins' bands the same at every k-point. Of the orders that were searched, the best altermagnet lies 0.6 meV per Co higher. That compares the best order of each sort on the structure and k-points of the search's rougher runs, and so leaves out what each gains by relaxing.", "The remaining notes are on the crystal's structure and ground state.", "In r²SCAN+U, the closest state found with a higher spin on all of its Co lies 35 meV per such Co above the ground state. The balance between spin states depends strongly on the U, so the real crystal may be in another.", "A state with higher spins lies so close that the kind of order isn't decided.", "Its competing phases had fewer starts in their searches, so one with Co may have a lower state too, which would raise the energy above the hull."]}}